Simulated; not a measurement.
{"fragment": "ScI3", "formula": "ScI3", "face": "Al₃Sc(111)", "about": "Part of a network of reactions for the thermal atomic layer deposition of Al3Sc on itself. The slab was cut from the crystal at rev-vdW-DF2's lattice (a = 4.094 Å), and is 7.3 Å thick, with its lowest 50% of atoms held and Al and Sc outermost. In rev-vdW-DF2 it had the lowest surface energy of 9 endings of 5 low-index faces that aren't polar, each in its smallest cell, at chemical potentials midway between those of the film's equilibria with its two neighbouring solids. In rev-vdW-DF2's tests of this slab with Cl, CO and an adatom, a finer k-mesh than the energies' moved an energy of adsorption by up to 0.03 eV (2.3%), a wider cell (where the site was the same) by 0.04 eV (2.8%), and more held layers by 0.11 eV (7.6%), where the percentages are of those energies' mean size.", "method": "Plane-wave PAW DFT. rev-vdW-DF2 made the structures and vibrations, from starts that learned potentials proposed, and r²SCAN+rVV10, optB88-vdW and RPBE are single points on those structures. optB88-vdW is close kin to rev-vdW-DF2, so their agreement shows little, and RPBE has no dispersion, so it binds large fragments too weakly. A star marks what is adsorbed. Each fragment is alone in its cell on a clean face, where a film that grows is crowded and rough. Energies are electronic, with no zero-point energy unless they say so. The slab is Al48Sc16, with its lowest 32 atoms held, in a cell of 1.16 nm² by 22.5 Å, with a dipole correction. Its k-mesh is 2×2 shifted for structures and 3×3 shifted for energies, which are extrapolated from a Gaussian smearing of 0.2 eV. Each energy had a search for lower electronic states. rev-vdW-DF2's also tested for a magnet, and the other methods have spin only where it found one. Free molecules and solids were relaxed in rev-vdW-DF2 too, in cells and meshes of their own, and each method has one cutoff for them and the slab. Atoms count as bonded within 1.22 times the sum of their covalent radii plus 0.1 Å, and hollows of different stacking aren't told apart. Wavenumbers are with the slab held still, so by the reduced mass the stretch of a bond to one of its atoms is too low, by up to about half where that atom is much the lighter.", "search": "The learned potential PET-MAD relaxed 112 starts, which were made by bringing the free molecule down onto the face, and as that could put its centre on the slab, 48 more that were docked. It then tried 64 changes to the lowest. Another learned potential relaxed 144 more starts. DFT relaxed 2 of the proposed structures.", "known_errors": ["Against 9 binding energies of H, O and small molecules on Ru, Rh and Ir, derived from measurements, the mean absolute error was 0.33 eV (29% of the mean size) in rev-vdW-DF2, 0.49 (43%) in r²SCAN+rVV10, 0.33 (29%) in optB88-vdW and 0.29 (25%) in RPBE. In rev-vdW-DF2, all of them were too strong. RPBE's error is mostly that of NH₃ and two alkanes, which it binds too weakly or not at all. In rev-vdW-DF2, 7 differences between them of over 0.2 eV (0.61 on average) were 25% off, and 100% had the right sign. So rev-vdW-DF2 missed our pass mark (0.2 eV and 25%, with differences under 50% off and 85% right in sign). Trends between faces are barely tested. No measured case had a halogen, a precursor or a large ligand, or was on Mo or a compound.", "In all 26 whole reactions that were checked against tabulated enthalpies (of metal halides, carbonyls and RuO₄), all four methods put the way from the gaseous precursor to the film too far uphill, by a mean 1.6 to 1.9 eV a molecule (47% to 57% of the mean size). Their spread doesn't show this error, and how it's shared among the steps is unknown.", "A random 75 early fragments were searched again, about three times as hard and from another seed. In rev-vdW-DF2 that found a state over 0.1 eV lower (3% of a mean formation energy) in 6 of them, by at most 0.8 eV. The larger ones among them had had about 50 to 65 starts on PET-MAD, where later ones have 112."], "first_starts_that_became_something_else_on_PET-MAD": {"ScI2* + I*": 1}, "adsorption_energy_eV": {"reaction": "ScI3(g) → ScI3*", "rev-vdW-DF2": -3.6, "r²SCAN+rVV10": -3.71, "optB88-vdW": -3.65, "RPBE": -2.21, "range": "1.50 eV, 46% of their mean size (0.11 eV without RPBE)", "signs": "agree"}, "formation_energy_eV": {"reaction": "Sc(solid) + 3 HI(g) → ScI3* + 1.5 H2(g)", "rev-vdW-DF2": -7.62, "r²SCAN+rVV10": -8.03, "optB88-vdW": -7.86, "RPBE": -6.34, "range": "1.69 eV, 23% of their mean size (0.41 eV without RPBE)", "signs": "agree"}, "desorption": {"about": "Whole, by detailed balance with an ideal gas, assuming that every collision sticks with no barrier, on 15 sites a nm². It may react sooner. The adsorbate's atoms vibrate harmonically on a rigid slab, with imaginary modes and those under 50 cm⁻¹ raised to that, which understates the entropy of what is loosely bound.", "°C": [200, 300, 400], "rev-vdW-DF2_zero_point_change_on_adsorbing_eV": 0.02, "free_energy_of_adsorption_at_10_Pa_eV": {"rev-vdW-DF2": [-2.18, -1.9, -1.63], "r²SCAN+rVV10": [-2.3, -2.02, -1.75], "optB88-vdW": [-2.24, -1.96, -1.68], "RPBE": [-0.8, -0.52, -0.24]}, "log10_rate_constant_per_s": {"rev-vdW-DF2": [-19.7, -13.2, -8.7], "r²SCAN+rVV10": [-20.9, -14.2, -9.6], "optB88-vdW": [-20.2, -13.7, -9.1], "RPBE": [-4.9, -1.0, 1.7], "range": [16.0, 13.2, 11.3], "range_without_RPBE": [1.2, 1.0, 0.9]}}, "in_rev-vdW-DF2": {"bonded": "Sc to 3 Al; I to 1 Sc (×3)", "bonds_to_the_slab_Å": {"Sc1–Al(s)": [2.88, 2.88, 2.88], "I2–Sc(s)": [2.98], "I3–Sc(s)": [2.98], "I4–Sc(s)": [2.97]}, "own_bonds_Å": {"Sc1–I2": 2.84, "Sc1–I3": 2.84, "Sc1–I4": 2.84}, "bader_charge_e": -0.44, "bader_charges_e": {"Sc1": 1.45, "I2": -0.63, "I3": -0.63, "I4": -0.63}, "work_function_eV": {"clean": 4.43, "with_it": 4.68}, "d_band_centre_of_the_bonded_atoms_when_clean_eV": 1.95, "largest_move_of_a_slab_atom_Å": 0.23, "wavenumbers_cm-1": "18 24 24 49 49 76 76 77 97 211 212 223", "structure_Å": "Sc1 0.00 0.00 2.11; I2 -0.03 -2.72 2.94; I3 2.35 1.37 2.94; I4 -2.35 1.37 2.94; Al(s) 0.00 1.67 -0.23; Al(s) 1.46 -0.84 -0.22; Al(s) -1.45 -0.83 -0.23; Sc(s) 0.00 -3.29 0.02; Sc(s) 2.85 1.65 0.02; Sc(s) -2.85 1.65 0.03"}, "run_times": ["a search for a fragment's poses with the learned potential PET-MAD (68 atoms): 757 s on 16 vCPUs (AMD EPYC).", "relaxations with a learned potential, and not DFT (68 atoms): 28 s on one shared H100.", "rev-vdW-DF2 relaxation of a slab, 3 runs (64 to 68 atoms): 17 to 68 s each on 16 vCPUs (AMD EPYC).", "rev-vdW-DF2 single point on a slab, with a search for lower electronic states, 3 runs (64 to 68 atoms): 12 to 169 s each on 16 vCPUs (AMD EPYC).", "r²SCAN+rVV10 single point on a slab, with a search for lower electronic states, 2 runs (64 to 68 atoms): 69 to 91 s each on 16 vCPUs (AMD EPYC).", "optB88-vdW single point on a slab, with a search for lower electronic states, 2 runs (64 to 68 atoms): 27 to 29 s each on 16 vCPUs (AMD EPYC).", "RPBE single point on a slab, with a search for lower electronic states, 2 runs (64 to 68 atoms): 25 s each on 16 vCPUs (AMD EPYC).", "rev-vdW-DF2 force constants of an adsorbate by finite differences in the DFT code (68 atoms): 296 s on 16 vCPUs (AMD EPYC)."]}